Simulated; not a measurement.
{"material": "TaNi₂ on GaAs(001)", "family": "metallic compounds on III–V and II–VI semiconductors", "design": {"semiconductor": "GaAs", "face": "(001)", "contact": "TaNi2"}, "name": "TaNi₂ on GaAs(001)", "semiconductor": "GaAs", "semiconductor_face": "(001)", "contact": "TaNi2", "contact_structure": "relaxed from COD 1522278", "contact_space_group": "I4/mmm", "spin": "none, so any magnetic order is left out", "terminating_element": null, "segregated_element": null, "method": "Periodic cells of alternating semiconductor and contact, each with two interfaces and its own orientation of the contact, which takes the strain. The learned potential PET-MAD chose each cell's endings and arrangement. Our DFT code then relaxed all but the semiconductor's middle in r²SCAN (PAW, 480 eV). A barrier joins r²SCAN's Fermi level to the bulk's HSE06 band edges through the electrostatic potential in that middle, with spin–orbit coupling in the valence edge. It and the interface energy are means of the cell's two interfaces. The interface energy is against the bulk semiconductor and the strained contact, whose strain energy is the learned potential's, at the chemical potentials given, which are in the middle of any range that is left free, and against the pure element for any added atoms. That with no reservoir has each cell at the potentials that favour it least, of those that the two crystals allow. A relaxation has settled once its forces are under 0.12 eV/Å and the next step promises under 0.03 eV, or once they are under 0.35 eV/Å and two steps have gained under 0.03 eV.", "check_against_measurements": {"summary": "This method failed its comparison with measurements on such contacts. Against 47 published barriers of cleanly laid contacts on III–V crystals, nearly all pure metals and two on an antimony-covered face, it was 0.30 eV off (root mean square), and 0.19 eV too low on average. The difference between two contacts on one crystal was 0.22 eV off, which is worse than the 0.17 eV of predicting none, though the difference between two semiconductors under one metal did beat that. These compounds, the ordered alloys and interface energies are unchecked. So these values are this method's, and aren't known to be a real contact's.", "properties": {}}, "notes": ["arsenic's chemical potential is against its layers as r²SCAN relaxed them, which lie much further apart than in grey arsenic", "every interface is clean and at 0 K; the search lets the outer 3 to 4 Å of each crystal mix, which for a reactive metal can take up most or all of the contact, as that may be only 11 Å thick", "the search is short and can miss the lowest arrangement, and the barriers have no image lowering or band bending", "the k-mesh is shifted to leave out the zone's centre, so states at a band's very edge aren't sampled; a negative barrier means that the Fermi level lies in the band, and its size is rough", "VASP supplied the band edges' small steps from the k-mesh to the true extrema, and the spin–orbit shift"], "electron_barrier_eV": 0.74, "hole_barrier_eV": 0.49, "hse06_band_gap_eV": 1.23, "interface_energy_J_per_m2": 1.14, "interface_energy_with_no_reservoir_J_per_m2": 1.51, "values_are": "means over the cells", "cells_without_a_result": 0, "barrier_standard_error_eV": 0.08, "barrier_standard_error_is": "from the 0.14 eV by which such a contact's cells usually scatter", "chemical_potentials_against_the_elements_eV": {"Ga": -0.45, "As": -0.45, "Ta": -0.48, "Ni": -0.24}, "cells": [{"contact_face": "(112)", "contact_strains_percent": [0.8, -0.4], "area_angstrom2": 80.4, "formula": "As40Ga38Ni57Ta24", "electron_barrier_eV": 0.85, "hole_barrier_eV": 0.38, "interface_energy_J_per_m2": 1.19, "depth_of_the_deepest_atom_whose_bonding_differs_from_the_bulks_angstrom": 4.2, "k_mesh": [4, 4, 1], "largest_force_eV_per_angstrom": 0.078, "relaxation_settled": true, "thickest_mixed_layer_angstrom": 1.3, "contact_atoms": 81, "contact_atoms_over_3.6_angstrom_from_the_semiconductors": 47, "structure_from_the_learned_potential": {"lattice_angstrom": [[4.01, 8.019, 0.0], [-8.019, 4.01, 0.0], [1.195, -5.993, 34.51]], "species": ["Ta", "Ta", "Ta", "Ta", "Ni", "Ni", "Ni", "Ni", "Ni", "Ni", "Ni", "Ni", "Ta", "Ta", "Ta", "Ta", "Ni", "Ni", "Ni", "Ni", "Ni", "Ni", "Ni", "Ni", "Ga", "As", "Ga", "Ga", "As", "As", "As", "Ni", "As", "Ga", "Ga", "Ga", "Ga", "Ga", "As", "As", "As", "As", "As", "Ga", "Ga", "Ga", "Ga", "Ga", "As", "As", "As", "As", "As", "Ga", "Ga", "Ga", "Ga", "Ga", "As", "As", "As", "As", "As", "Ga", "Ga", "Ga", "Ga", "Ga", "As", "As", "As", "As", "As", "Ga", "Ga", "Ga", "Ga", "Ga", "As", "As", "As", "As", "As", "Ga", "Ga", "Ga", "Ga", "Ga", "As", "As", "As", "As", "As", "Ga", "Ga", "Ga", "Ga", "Ga", "As", "As", "As", "As", "Ni", "As", "Ni", "Ni", "Ni", "Ni", "Ni", "Ni", "Ni", "Ta", "Ta", "Ta", "Ta", "Ni", "Ni", "Ni", "Ni", "Ni", "Ni", "Ni", "Ni", "Ta", "Ta", "Ta", "Ta", "Ni", "Ni", "Ni", "Ni", "Ni", "Ni", "Ni", "Ni", "Ta", "Ta", "Ta", "Ta", "Ni", "Ni", "Ni", "Ni", "Ni", "Ni", "Ni", "Ni", "Ta", "Ta", "Ta", "Ta", "Ni", "Ni", "Ni", "Ni", "Ni", "Ni", "Ni", "Ni"], "cartesian_positions_angstrom": [[-6.244, 4.991, -13.526], [-2.23, 3.01, -13.467], [-0.197, 7.02, -13.464], [-4.23, 9.022, -13.453], [-6.191, 7.445, -12.74], [-2.149, 5.502, -12.72], [-0.046, 9.467, -12.509], [-4.088, 11.447, -12.474], [-4.257, 4.024, -12.338], [-2.232, 8.073, -12.323], [1.752, 6.011, -12.254], [-0.308, 2.005, -12.304], [-0.228, 4.479, -11.438], [-4.209, 6.521, -11.479], [1.875, 8.449, -11.271], [-2.109, 10.49, -11.284], [-6.318, 5.054, -11.104], [-0.279, 7.021, -10.97], [-4.199, 9.088, -10.922], [-2.307, 2.962, -10.828], [-6.239, 7.488, -10.266], [-2.206, 5.539, -10.201], [-0.289, 9.398, -9.921], [-4.068, 11.613, -9.776], [-4.243, 4.213, -9.913], [-2.252, 7.873, -9.889], [1.775, 5.841, -9.817], [-0.19, 2.03, -9.824], [-2.008, 10.884, -8.565], [1.544, 7.981, -8.63], [-1.757, 3.955, -8.578], [-6.176, 5.241, -8.642], [-5.735, 7.526, -8.094], [3.873, 8.083, -7.267], [-3.938, 4.024, -7.114], [-0.704, 8.081, -7.078], [0.145, 4.053, -6.924], [-3.45, 8.044, -7.03], [-4.016, 2.011, -5.69], [-3.97, 6.017, -5.669], [-4.01, 10.084, -5.722], [-0.017, 1.969, -5.678], [-0.019, 6.101, -5.664], [2.005, 6.015, -4.253], [-2.005, 2.005, -4.253], [-2.005, 6.015, -4.253], [-2.005, 10.024, -4.253], [-6.015, 6.015, -4.253], [2.005, 8.019, -2.835], [-2.005, 4.01, -2.835], [-2.005, 8.019, -2.835], [-6.015, 4.01, -2.835], [2.005, 4.01, -2.835], [-4.01, 8.019, -1.418], [4.01, 8.019, -1.418], [0.0, 4.01, -1.418], [0.0, 8.019, -1.418], [-4.01, 4.01, -1.418], [-4.01, 10.024, 0.0], [0.0, 2.005, 0.0], [0.0, 6.015, 0.0], [-4.01, 2.005, 0.0], [-4.01, 6.015, 0.0], [-2.005, 6.015, 1.418], [-2.005, 10.024, 1.418], [-6.015, 6.015, 1.418], [2.005, 6.015, 1.418], [-2.005, 2.005, 1.418], [-2.005, 8.019, 2.835], [-6.015, 4.01, 2.835], [2.005, 4.01, 2.835], [2.005, 8.019, 2.835], [-2.005, 4.01, 2.835], [0.0, 4.01, 4.253], [0.0, 8.019, 4.253], [-4.01, 4.01, 4.253], [-4.01, 8.019, 4.253], [0.0, 0.0, 4.253], [-0.03, 6.033, 5.7], [-3.993, 1.99, 5.669], [-3.971, 6.025, 5.681], [-3.982, 10.0, 5.662], [-0.024, 2.017, 5.669], [-2.013, 2.075, 7.118], [-6.008, 6.025, 7.025], [2.027, 6.113, 7.054], [-1.973, 9.732, 7.086], [-2.02, 6.083, 7.212], [-6.04, 3.835, 8.226], [1.938, 8.118, 8.54], [-1.981, 4.058, 8.636], [-6.148, 8.11, 8.407], [-2.112, 7.94, 8.814], [-4.153, 3.985, 9.755], [0.066, 0.208, 9.699], [0.036, 4.552, 10.086], [0.022, 7.492, 10.116], [-4.893, 8.126, 10.515], [-6.111, 5.629, 10.776], [-0.891, 9.61, 11.733], [-0.999, 2.278, 11.974], [-4.887, 11.096, 11.752], [-6.902, 7.481, 11.946], [-2.853, 5.556, 11.883], [0.994, 6.02, 11.804], [-2.894, 7.978, 11.878], [-4.878, 3.965, 11.987], [1.188, 8.484, 12.709], [-4.83, 6.396, 12.896], [-0.822, 4.594, 12.872], [-2.863, 10.366, 12.849], [-7.047, 4.992, 13.229], [-5.041, 8.897, 13.214], [-0.92, 7.099, 13.222], [-3.01, 3.09, 13.334], [-0.836, 9.508, 14.162], [3.102, 7.405, 14.139], [-2.839, 5.524, 14.265], [1.113, 3.386, 14.332], [0.946, 5.968, 14.432], [-3.006, 8.082, 14.481], [-5.044, 4.079, 14.531], [-1.051, 1.978, 14.513], [-2.921, 10.504, 15.351], [1.094, 8.458, 15.328], [-4.915, 6.488, 15.424], [-0.907, 4.468, 15.416], [-1.039, 7.025, 15.735], [-5.044, 9.073, 15.746], [-3.049, 3.009, 15.797], [-7.046, 5.069, 15.77], [1.155, 3.467, 16.808], [-2.874, 5.439, 16.777], [3.118, 7.49, 16.678], [-0.9, 9.453, 16.679], [-5.01, 4.009, 17.18], [-0.989, 2.017, 17.17], [-3.007, 8.018, 17.146], [1.015, 6.028, 17.144], [-0.869, 4.481, 18.076], [-4.892, 6.448, 18.08], [1.102, 8.502, 17.967], [-2.927, 10.472, 17.975], [-7.054, 5.028, 18.384], [-3.03, 3.058, 18.395], [-5.065, 9.024, 18.365], [-1.039, 7.06, 18.34], [-0.953, 9.521, 19.183], [3.051, 7.496, 19.192], [-2.934, 5.487, 19.284], [1.073, 3.47, 19.296], [-1.06, 2.026, 19.675], [-5.05, 4.06, 19.696], [0.938, 6.028, 19.645], [-3.063, 8.071, 19.658], [-2.945, 10.515, 20.57], [1.057, 8.482, 20.553], [-4.874, 6.477, 20.688], [-0.89, 4.442, 20.682]]}, "structure_relaxed_in_r2scan": {"lattice_angstrom": [[4.01, 8.019, 0.0], [-8.019, 4.01, 0.0], [1.22, -5.977, 34.503]], "species": ["Ta", "Ta", "Ta", "Ta", "Ni", "Ni", "Ni", "Ni", "Ni", "Ni", "Ni", "Ni", "Ta", "Ta", "Ta", "Ta", "Ni", "Ni", "Ni", "Ni", "Ni", "Ni", "Ni", "Ni", "Ga", "As", "Ga", "Ga", "As", "As", "As", "Ni", "As", "Ga", "Ga", "Ga", "Ga", "Ga", "As", "As", "As", "As", "As", "Ga", "Ga", "Ga", "Ga", "Ga", "As", "As", "As", "As", "As", "Ga", "Ga", "Ga", "Ga", "Ga", "As", "As", "As", "As", "As", "Ga", "Ga", "Ga", "Ga", "Ga", "As", "As", "As", "As", "As", "Ga", "Ga", "Ga", "Ga", "Ga", "As", "As", "As", "As", "As", "Ga", "Ga", "Ga", "Ga", "Ga", "As", "As", "As", "As", "As", "Ga", "Ga", "Ga", "Ga", "Ga", "As", "As", "As", "As", "Ni", "As", "Ni", "Ni", "Ni", "Ni", "Ni", "Ni", "Ni", "Ta", "Ta", "Ta", "Ta", "Ni", "Ni", "Ni", "Ni", "Ni", "Ni", "Ni", "Ni", "Ta", "Ta", "Ta", "Ta", "Ni", "Ni", "Ni", "Ni", "Ni", "Ni", "Ni", "Ni", "Ta", "Ta", "Ta", "Ta", "Ni", "Ni", "Ni", "Ni", "Ni", "Ni", "Ni", "Ni", "Ta", "Ta", "Ta", "Ta", "Ni", "Ni", "Ni", "Ni", "Ni", "Ni", "Ni", "Ni"], "cartesian_positions_angstrom": [[-6.252, 4.994, -13.487], [-2.238, 2.972, -13.439], [-0.217, 7.005, -13.46], [-4.242, 9.033, -13.451], [-6.206, 7.504, -12.744], [-2.191, 5.488, -12.724], [-0.099, 9.444, -12.54], [-4.116, 11.46, -12.471], [-4.285, 4.002, -12.32], [-2.275, 8.035, -12.338], [1.734, 6.039, -12.258], [-0.296, 2.022, -12.268], [-0.247, 4.491, -11.443], [-4.251, 6.503, -11.472], [1.859, 8.463, -11.277], [-2.133, 10.457, -11.278], [-6.31, 5.009, -11.068], [-0.307, 7.021, -10.986], [-4.258, 9.075, -10.949], [-2.292, 2.988, -10.854], [-6.247, 7.46, -10.252], [-2.21, 5.549, -10.191], [-0.265, 9.382, -9.968], [-4.058, 11.609, -9.79], [-4.227, 4.151, -9.918], [-2.271, 7.873, -9.932], [1.746, 5.843, -9.816], [-0.198, 2.013, -9.804], [-2.034, 10.87, -8.565], [1.552, 7.981, -8.631], [-1.684, 3.93, -8.58], [-6.105, 5.227, -8.626], [-5.683, 7.545, -8.086], [3.883, 8.104, -7.271], [-3.911, 4.06, -7.143], [-0.726, 8.073, -7.042], [0.189, 4.051, -6.937], [-3.409, 8.07, -7.016], [-4.013, 2.035, -5.703], [-3.975, 6.035, -5.666], [-4.018, 10.108, -5.716], [-0.012, 1.982, -5.66], [-0.012, 6.101, -5.655], [2.005, 6.015, -4.253], [-2.005, 2.005, -4.253], [-2.005, 6.015, -4.253], [-2.005, 10.024, -4.253], [-6.015, 6.015, -4.253], [2.005, 8.019, -2.835], [-2.005, 4.01, -2.835], [-2.005, 8.019, -2.835], [-6.015, 4.01, -2.835], [2.005, 4.01, -2.835], [-4.01, 8.019, -1.418], [4.01, 8.019, -1.418], [0.0, 4.01, -1.418], [0.0, 8.019, -1.418], [-4.01, 4.01, -1.418], [-4.01, 10.024, 0.0], [0.0, 2.005, 0.0], [0.0, 6.015, 0.0], [-4.01, 2.005, 0.0], [-4.01, 6.015, 0.0], [-2.005, 6.015, 1.418], [-2.005, 10.024, 1.418], [-6.015, 6.015, 1.418], [2.005, 6.015, 1.418], [-2.005, 2.005, 1.418], [-2.005, 8.019, 2.835], [-6.015, 4.01, 2.835], [2.005, 4.01, 2.835], [2.005, 8.019, 2.835], [-2.005, 4.01, 2.835], [0.0, 4.01, 4.253], [0.0, 8.019, 4.253], [-4.01, 4.01, 4.253], [-4.01, 8.019, 4.253], [0.0, 0.0, 4.253], [-0.02, 6.028, 5.69], [-3.979, 1.995, 5.659], [-3.975, 6.02, 5.679], [-3.972, 10.006, 5.652], [-0.018, 2.018, 5.665], [-2.001, 2.084, 7.115], [-6.015, 6.033, 7.034], [2.043, 6.121, 7.04], [-1.957, 9.707, 7.06], [-2.012, 6.077, 7.185], [-6.034, 3.816, 8.197], [1.95, 8.126, 8.525], [-1.973, 4.06, 8.638], [-6.122, 8.129, 8.42], [-2.108, 7.928, 8.772], [-4.159, 3.99, 9.749], [0.089, 0.162, 9.7], [0.048, 4.554, 10.088], [0.018, 7.516, 10.066], [-4.812, 8.03, 10.484], [-6.131, 5.648, 10.751], [-0.887, 9.569, 11.731], [-1.031, 2.268, 12.026], [-4.9, 11.033, 11.734], [-6.908, 7.506, 11.943], [-2.839, 5.545, 11.897], [0.927, 6.075, 11.816], [-2.964, 7.968, 11.979], [-4.91, 3.949, 11.99], [1.222, 8.501, 12.762], [-4.835, 6.391, 12.906], [-0.84, 4.578, 12.89], [-2.837, 10.395, 12.847], [-7.034, 5.003, 13.224], [-5.04, 8.883, 13.22], [-0.912, 7.081, 13.232], [-3.036, 3.104, 13.352], [-0.85, 9.505, 14.146], [3.102, 7.394, 14.116], [-2.865, 5.511, 14.27], [1.091, 3.382, 14.325], [0.96, 5.958, 14.46], [-2.999, 8.071, 14.532], [-5.064, 4.056, 14.548], [-1.051, 1.982, 14.52], [-2.944, 10.503, 15.344], [1.082, 8.466, 15.334], [-4.951, 6.493, 15.408], [-0.923, 4.483, 15.415], [-1.018, 7.021, 15.766], [-5.028, 9.065, 15.786], [-3.047, 3.014, 15.815], [-7.066, 5.045, 15.777], [1.108, 3.468, 16.771], [-2.912, 5.462, 16.746], [3.083, 7.5, 16.649], [-0.927, 9.484, 16.65], [-5.006, 4.021, 17.196], [-0.991, 2.017, 17.186], [-3.001, 8.015, 17.176], [1.024, 6.008, 17.175], [-0.907, 4.48, 18.041], [-4.916, 6.476, 18.047], [1.071, 8.498, 17.934], [-2.948, 10.496, 17.937], [-7.039, 5.036, 18.408], [-3.029, 3.036, 18.424], [-5.035, 9.039, 18.414], [-1.027, 7.043, 18.382], [-0.968, 9.517, 19.175], [3.041, 7.511, 19.183], [-2.95, 5.496, 19.265], [1.063, 3.494, 19.273], [-1.034, 2.037, 19.689], [-5.039, 4.038, 19.719], [0.968, 6.038, 19.689], [-3.039, 8.038, 19.708], [-2.969, 10.516, 20.545], [1.058, 8.526, 20.534], [-4.895, 6.468, 20.668], [-0.898, 4.479, 20.664]]}}, {"contact_face": "(101)", "contact_strains_percent": [2.0, -4.9], "area_angstrom2": 64.3, "formula": "As33Ga32Ni51Ta20", "electron_barrier_eV": 0.69, "hole_barrier_eV": 0.53, "interface_energy_J_per_m2": 0.75, "k_mesh": [4, 4, 1], "largest_force_eV_per_angstrom": 0.051, "relaxation_settled": true, "thickest_mixed_layer_angstrom": 1.3, "contact_atoms": 71, "contact_atoms_over_3.6_angstrom_from_the_semiconductors": 40, "structure_from_the_learned_potential": {"lattice_angstrom": [[-8.019, 0.0, 0.0], [-4.01, -8.019, 0.0], [-3.031, -2.406, 35.835]], "species": ["Ni", "Ni", "Ni", "Ni", "Ni", "Ta", "Ta", "Ta", "Ta", "Ta", "Ni", "Ni", "Ni", "Ni", "Ni", "Ni", "Ni", "Ni", "Ni", "Ni", "As", "As", "As", "As", "Ga", "Ni", "Ga", "Ga", "Ga", "As", "As", "As", "As", "Ga", "Ga", "Ga", "Ga", "As", "As", "As", "As", "Ga", "Ga", "Ga", "Ga", "As", "As", "As", "As", "Ga", "Ga", "Ga", "Ga", "As", "As", "As", "As", "Ga", "Ga", "Ga", "Ga", "As", "As", "As", "As", "Ga", "Ga", "Ga", "Ga", "As", "As", "As", "As", "Ga", "Ga", "Ga", "Ga", "As", "As", "As", "As", "Ga", "Ga", "Ga", "Ga", "As", "Ni", "Ni", "Ni", "Ni", "Ni", "Ni", "Ni", "Ni", "Ni", "Ni", "Ta", "Ta", "Ta", "Ta", "Ta", "Ni", "Ni", "Ni", "Ni", "Ni", "Ni", "Ni", "Ni", "Ni", "Ni", "Ta", "Ta", "Ta", "Ta", "Ta", "Ni", "Ni", "Ni", "Ni", "Ni", "Ni", "Ni", "Ni", "Ni", "Ni", "Ta", "Ta", "Ta", "Ta", "Ta", "Ni", "Ni", "Ni", "Ni", "Ni"], "cartesian_positions_angstrom": [[-10.602, -7.618, -15.152], [-2.581, -1.208, -15.133], [-6.587, -2.82, -15.119], [-2.577, -4.423, -15.122], [-6.586, -6.012, -15.085], [-4.909, -7.622, -14.173], [-4.907, -1.206, -14.17], [-8.915, -2.818, -14.158], [-4.898, -4.412, -14.145], [-8.906, -6.017, -14.135], [-7.21, -1.177, -13.205], [-3.18, -6.022, -13.209], [-3.196, -2.838, -13.191], [-7.21, -7.657, -13.158], [-7.201, -4.406, -13.152], [-5.559, -6.026, -12.174], [-9.51, -7.649, -12.124], [-9.49, -4.403, -12.109], [-5.51, -2.785, -12.111], [-1.472, -1.23, -12.1], [-7.812, -2.771, -11.501], [-3.827, -7.52, -11.499], [-3.807, -1.29, -11.495], [-7.928, -6.027, -11.426], [-3.828, -4.489, -11.426], [-10.262, -6.01, -10.223], [-5.848, -5.972, -9.795], [-1.93, -1.958, -9.782], [-5.929, -2.055, -9.781], [-10.099, -4.178, -8.698], [-10.031, -7.865, -8.671], [-5.977, -7.978, -8.39], [-6.018, -4.023, -8.35], [-8.089, -8.004, -7.121], [-8.131, -4.037, -7.109], [-7.925, 0.0, -7.084], [-3.948, -4.02, -7.055], [-3.985, -6.026, -5.657], [-8.043, -6.022, -5.676], [-8.026, -2.018, -5.693], [-4.004, -1.994, -5.687], [-6.015, -2.005, -4.253], [-2.005, -2.005, -4.253], [-6.015, -6.015, -4.253], [-10.024, -6.015, -4.253], [-6.015, 0.0, -2.835], [-2.005, 0.0, -2.835], [-6.015, -4.01, -2.835], [-2.005, -4.01, -2.835], [-4.01, -4.01, -1.418], [-8.019, -4.01, -1.418], [0.0, 0.0, -1.418], [-4.01, 0.0, -1.418], [-4.01, -2.005, 0.0], [-8.019, -2.005, 0.0], [-4.01, -6.015, 0.0], [-8.019, -6.015, 0.0], [-10.024, -6.015, 1.418], [-6.015, -6.015, 1.418], [-6.015, -2.005, 1.418], [-2.005, -2.005, 1.418], [-2.005, -4.01, 2.835], [-6.015, -4.01, 2.835], [-6.015, 0.0, 2.835], [-2.005, 0.0, 2.835], [-8.019, -8.019, 4.253], [-4.01, -8.019, 4.253], [-4.01, -4.01, 4.253], [-8.019, -4.01, 4.253], [-8.044, -6.007, 5.644], [-4.034, -6.024, 5.643], [-3.961, -2.006, 5.735], [-8.037, -2.005, 5.682], [-6.045, -5.967, 7.039], [-10.056, -6.061, 7.041], [-6.034, -2.004, 7.062], [-1.939, -2.005, 7.244], [-6.039, -3.98, 8.494], [-6.039, -0.029, 8.496], [-5.974, -7.841, 8.58], [-9.984, -4.188, 8.58], [-4.131, -3.646, 10.051], [-4.129, -0.359, 10.051], [-4.124, -6.9, 10.11], [-8.134, -5.128, 10.109], [-8.153, -2.003, 10.328], [-6.474, -6.846, 10.838], [-10.484, -5.179, 10.839], [-6.498, -3.578, 10.847], [-6.496, -0.43, 10.853], [-2.432, -2.006, 10.929], [-4.763, -2.005, 11.838], [-4.79, -5.232, 11.848], [-8.799, -6.793, 11.849], [-8.781, -3.612, 11.99], [-0.762, -0.398, 11.992], [-3.096, -0.396, 12.816], [-3.096, -3.613, 12.817], [-11.105, -6.792, 12.812], [-7.094, -5.235, 12.811], [-7.062, -2.005, 12.888], [-5.407, -0.374, 13.804], [-5.407, -3.638, 13.806], [-5.417, -6.8, 13.826], [-9.426, -5.229, 13.826], [-1.402, -2.007, 13.87], [-3.715, -5.216, 14.8], [-7.725, -6.814, 14.798], [-7.728, -0.382, 14.785], [-3.735, -2.005, 14.777], [-7.728, -3.63, 14.787], [-6.043, -5.21, 15.788], [-10.051, -6.821, 15.787], [-2.038, -0.399, 15.781], [-6.04, -2.006, 15.789], [-2.038, -3.614, 15.783], [-8.365, -5.217, 16.775], [-4.357, -6.819, 16.77], [-4.354, -0.406, 16.775], [-8.366, -2.008, 16.754], [-4.354, -3.608, 16.775], [-10.682, -5.219, 17.752], [-6.673, -6.818, 17.752], [-6.673, -0.406, 17.744], [-2.66, -2.009, 17.754], [-6.672, -3.607, 17.755], [-4.987, -5.219, 18.732], [-9.0, -6.822, 18.741], [-0.976, -0.403, 18.73], [-4.988, -2.006, 18.735], [-8.995, -3.611, 18.729], [-7.305, -5.22, 19.732], [-11.314, -6.832, 19.734], [-3.304, -0.4, 19.723], [-7.299, -1.995, 19.736], [-3.292, -3.624, 19.732]]}, "structure_relaxed_in_r2scan": {"lattice_angstrom": [[-8.019, 0.0, 0.0], [-4.01, -8.019, 0.0], [-3.09, -2.391, 35.812]], "species": ["Ni", "Ni", "Ni", "Ni", "Ni", "Ta", "Ta", "Ta", "Ta", "Ta", "Ni", "Ni", "Ni", "Ni", "Ni", "Ni", "Ni", "Ni", "Ni", "Ni", "As", "As", "As", "As", "Ga", "Ni", "Ga", "Ga", "Ga", "As", "As", "As", "As", "Ga", "Ga", "Ga", "Ga", "As", "As", "As", "As", "Ga", "Ga", "Ga", "Ga", "As", "As", "As", "As", "Ga", "Ga", "Ga", "Ga", "As", "As", "As", "As", "Ga", "Ga", "Ga", "Ga", "As", "As", "As", "As", "Ga", "Ga", "Ga", "Ga", "As", "As", "As", "As", "Ga", "Ga", "Ga", "Ga", "As", "As", "As", "As", "Ga", "Ga", "Ga", "Ga", "As", "Ni", "Ni", "Ni", "Ni", "Ni", "Ni", "Ni", "Ni", "Ni", "Ni", "Ta", "Ta", "Ta", "Ta", "Ta", "Ni", "Ni", "Ni", "Ni", "Ni", "Ni", "Ni", "Ni", "Ni", "Ni", "Ta", "Ta", "Ta", "Ta", "Ta", "Ni", "Ni", "Ni", "Ni", "Ni", "Ni", "Ni", "Ni", "Ni", "Ni", "Ta", "Ta", "Ta", "Ta", "Ta", "Ni", "Ni", "Ni", "Ni", "Ni"], "cartesian_positions_angstrom": [[-10.573, -7.642, -15.131], [-2.567, -1.223, -15.113], [-6.567, -2.819, -15.099], [-2.551, -4.432, -15.099], [-6.562, -6.019, -15.052], [-4.895, -7.643, -14.165], [-4.891, -1.22, -14.147], [-8.904, -2.821, -14.151], [-4.882, -4.419, -14.13], [-8.896, -6.029, -14.124], [-7.205, -1.185, -13.214], [-3.185, -6.054, -13.235], [-3.191, -2.86, -13.198], [-7.212, -7.669, -13.169], [-7.206, -4.405, -13.181], [-5.583, -6.021, -12.21], [-9.532, -7.634, -12.146], [-9.503, -4.425, -12.142], [-5.515, -2.836, -12.117], [-1.493, -1.231, -12.12], [-7.847, -2.773, -11.512], [-3.852, -7.513, -11.476], [-3.842, -1.313, -11.486], [-7.956, -6.04, -11.416], [-3.824, -4.54, -11.408], [-10.236, -5.979, -10.19], [-5.829, -5.963, -9.825], [-1.908, -1.933, -9.768], [-5.908, -2.029, -9.777], [-10.1, -4.148, -8.696], [-10.02, -7.849, -8.655], [-5.977, -7.951, -8.387], [-6.028, -4.019, -8.368], [-8.09, -8.003, -7.116], [-8.133, -4.031, -7.117], [-7.912, 0.007, -7.081], [-3.952, -4.016, -7.067], [-3.991, -6.018, -5.652], [-8.039, -6.015, -5.67], [-8.028, -2.016, -5.687], [-4.006, -1.993, -5.68], [-6.015, -2.005, -4.253], [-2.005, -2.005, -4.253], [-6.015, -6.015, -4.253], [-10.024, -6.015, -4.253], [-6.015, 0.0, -2.835], [-2.005, 0.0, -2.835], [-6.015, -4.01, -2.835], [-2.005, -4.01, -2.835], [-4.01, -4.01, -1.418], [-8.019, -4.01, -1.418], [0.0, 0.0, -1.418], [-4.01, 0.0, -1.418], [-4.01, -2.005, 0.0], [-8.019, -2.005, 0.0], [-4.01, -6.015, 0.0], [-8.019, -6.015, 0.0], [-10.024, -6.015, 1.418], [-6.015, -6.015, 1.418], [-6.015, -2.005, 1.418], [-2.005, -2.005, 1.418], [-2.005, -4.01, 2.835], [-6.015, -4.01, 2.835], [-6.015, 0.0, 2.835], [-2.005, 0.0, 2.835], [-8.019, -8.019, 4.253], [-4.01, -8.019, 4.253], [-4.01, -4.01, 4.253], [-8.019, -4.01, 4.253], [-8.054, -6.003, 5.648], [-4.044, -6.029, 5.65], [-3.984, -2.006, 5.733], [-8.04, -2.005, 5.672], [-6.06, -5.998, 7.056], [-10.066, -6.04, 7.055], [-6.058, -2.009, 7.09], [-1.948, -2.013, 7.215], [-6.037, -4.005, 8.515], [-6.036, -0.014, 8.512], [-5.984, -7.893, 8.587], [-9.994, -4.148, 8.582], [-4.105, -3.667, 10.054], [-4.101, -0.337, 10.046], [-4.1, -6.922, 10.125], [-8.115, -5.101, 10.121], [-8.106, -2.009, 10.312], [-6.431, -6.824, 10.857], [-10.448, -5.192, 10.862], [-6.447, -3.58, 10.898], [-6.449, -0.424, 10.891], [-2.4, -2.001, 10.911], [-4.718, -2.006, 11.836], [-4.755, -5.256, 11.866], [-8.765, -6.78, 11.854], [-8.752, -3.583, 12.006], [-0.731, -0.432, 12.009], [-3.075, -0.396, 12.797], [-3.079, -3.607, 12.8], [-11.086, -6.79, 12.808], [-7.075, -5.236, 12.808], [-7.037, -2.002, 12.89], [-5.388, -0.357, 13.774], [-5.39, -3.642, 13.777], [-5.407, -6.82, 13.803], [-9.415, -5.21, 13.8], [-1.397, -2.007, 13.868], [-3.718, -5.223, 14.785], [-7.724, -6.806, 14.785], [-7.725, -0.387, 14.78], [-3.738, -2.004, 14.76], [-7.727, -3.628, 14.778], [-6.042, -5.206, 15.776], [-10.046, -6.817, 15.776], [-2.04, -0.394, 15.77], [-6.039, -2.005, 15.781], [-2.041, -3.614, 15.771], [-8.362, -5.216, 16.777], [-4.352, -6.819, 16.769], [-4.354, -0.407, 16.767], [-8.366, -2.011, 16.75], [-4.354, -3.606, 16.768], [-10.693, -5.215, 17.751], [-6.686, -6.815, 17.747], [-6.686, -0.401, 17.742], [-2.671, -2.002, 17.749], [-6.679, -3.598, 17.756], [-4.996, -5.218, 18.726], [-9.01, -6.822, 18.734], [-0.988, -0.401, 18.727], [-4.996, -2.0, 18.729], [-9.001, -3.608, 18.725], [-7.319, -5.216, 19.732], [-11.327, -6.832, 19.742], [-3.313, -0.4, 19.735], [-7.311, -1.984, 19.742], [-3.31, -3.616, 19.722]]}}, {"contact_face": "(001)", "contact_strains_percent": [0.8, 0.8], "area_angstrom2": 80.4, "formula": "As40Ga37Ni62Ta25", "electron_barrier_eV": 0.66, "hole_barrier_eV": 0.56, "interface_energy_J_per_m2": 1.46, "rough_electron_barriers_at_the_semiconductors_upper_and_lower_faces_from_the_field_in_its_middle_eV": [0.49, 0.84], "depth_of_the_deepest_atom_whose_bonding_differs_from_the_bulks_angstrom": 4.3, "k_mesh": [4, 4, 1], "largest_force_eV_per_angstrom": 0.074, "relaxation_settled": true, "thickest_mixed_layer_angstrom": 0.5, "contact_atoms": 87, "contact_atoms_over_3.6_angstrom_from_the_semiconductors": 54, "structure_from_the_learned_potential": {"lattice_angstrom": [[4.01, 8.019, 0.0], [-8.019, 4.01, 0.0], [1.128, 2.105, 34.902]], "species": ["Ta", "Ta", "Ta", "Ta", "Ta", "Ta", "Ta", "Ta", "Ni", "Ni", "Ni", "Ni", "Ni", "Ni", "Ni", "Ni", "Ni", "Ni", "Ni", "Ni", "Ni", "Ni", "Ni", "Ni", "As", "As", "As", "As", "As", "Ga", "Ga", "Ta", "Ga", "Ga", "Ga", "As", "As", "As", "As", "As", "Ga", "Ga", "Ga", "Ga", "Ga", "As", "As", "As", "As", "As", "Ga", "Ga", "Ga", "Ga", "Ga", "As", "As", "As", "As", "As", "Ga", "Ga", "Ga", "Ga", "Ga", "As", "As", "As", "As", "As", "Ga", "Ga", "Ga", "Ga", "Ga", "As", "As", "As", "As", "As", "Ga", "Ga", "Ga", "Ga", "Ga", "As", "As", "As", "As", "As", "Ga", "Ga", "Ga", "Ga", "Ga", "Ga", "As", "As", "As", "As", "As", "Ni", "Ni", "Ni", "Ni", "Ga", "Ni", "Ni", "Ni", "Ni", "Ni", "Ni", "Ni", "Ni", "Ni", "Ni", "Ta", "Ta", "Ta", "Ta", "Ta", "Ta", "Ta", "Ta", "Ni", "Ni", "Ni", "Ni", "Ni", "Ni", "Ni", "Ni", "Ni", "Ni", "Ni", "Ni", "Ni", "Ni", "Ni", "Ni", "Ta", "Ta", "Ta", "Ta", "Ta", "Ta", "Ta", "Ta", "Ni", "Ni", "Ni", "Ni", "Ni", "Ni", "Ni", "Ni", "Ni", "Ni", "Ni", "Ni", "Ni", "Ni", "Ni", "Ni"], "cartesian_positions_angstrom": [[-0.077, 0.598, -14.92], [1.138, 7.605, -14.911], [-2.916, 9.504, -14.91], [-1.993, 6.625, -14.903], [-4.051, 2.645, -14.92], [-1.007, 3.642, -14.909], [1.985, 4.566, -14.891], [-5.07, 5.54, -14.893], [-3.039, 4.646, -13.668], [0.041, 5.764, -13.632], [3.184, 6.432, -13.623], [-4.032, 7.493, -13.612], [-6.191, 3.598, -13.618], [-0.776, 8.531, -13.612], [0.896, 2.49, -13.589], [-2.088, 1.786, -13.509], [1.934, 4.487, -12.347], [-4.18, 2.748, -12.354], [-0.981, 3.864, -12.336], [1.315, 7.624, -12.302], [-0.262, 0.52, -12.295], [-2.726, 9.361, -12.274], [-5.147, 5.542, -12.213], [-1.983, 6.539, -12.142], [-4.577, 10.486, -11.349], [-3.994, 7.45, -11.322], [0.112, 5.74, -11.314], [0.457, 2.429, -11.267], [-0.558, 8.792, -11.27], [-3.106, 4.482, -11.255], [-6.106, 3.515, -11.121], [-2.113, 1.828, -10.881], [-5.66, 6.144, -9.711], [-1.937, 6.131, -9.584], [1.902, 6.07, -9.483], [-2.009, 3.759, -8.708], [-6.012, 3.973, -8.629], [1.931, 8.303, -8.596], [-1.996, 8.264, -8.501], [-5.955, 8.044, -8.245], [-0.034, 0.027, -7.198], [-3.971, 3.929, -7.185], [-0.047, 8.059, -7.082], [-0.078, 3.958, -7.064], [-3.861, 8.018, -6.954], [-4.009, 2.013, -5.652], [-4.0, 5.94, -5.688], [-4.005, 10.083, -5.668], [-0.008, 1.962, -5.673], [-0.008, 6.013, -5.696], [2.005, 6.015, -4.253], [-2.005, 2.005, -4.253], [-2.005, 6.015, -4.253], [-2.005, 10.024, -4.253], [-6.015, 6.015, -4.253], [2.005, 8.019, -2.835], [-2.005, 4.01, -2.835], [-2.005, 8.019, -2.835], [-6.015, 4.01, -2.835], [2.005, 4.01, -2.835], [-4.01, 8.019, -1.418], [4.01, 8.019, -1.418], [0.0, 4.01, -1.418], [0.0, 8.019, -1.418], [-4.01, 4.01, -1.418], [-4.01, 10.024, 0.0], [0.0, 2.005, 0.0], [0.0, 6.015, 0.0], [-4.01, 2.005, 0.0], [-4.01, 6.015, 0.0], [-2.005, 6.015, 1.418], [-2.005, 10.024, 1.418], [-6.015, 6.015, 1.418], [2.005, 6.015, 1.418], [-2.005, 2.005, 1.418], [-2.005, 8.019, 2.835], [-6.015, 4.01, 2.835], [2.005, 4.01, 2.835], [2.005, 8.019, 2.835], [-2.005, 4.01, 2.835], [0.0, 4.01, 4.253], [0.0, 8.019, 4.253], [-4.01, 4.01, 4.253], [-4.01, 8.019, 4.253], [0.0, 0.0, 4.253], [-0.003, 5.981, 5.703], [-4.061, 2.031, 5.755], [-4.043, 6.022, 5.687], [-3.905, 10.04, 5.688], [0.015, 1.988, 5.639], [2.096, 6.016, 7.02], [-1.998, 1.91, 7.082], [-2.033, 5.859, 7.122], [-6.037, 6.107, 7.227], [-2.016, 10.211, 7.36], [0.338, 0.551, 8.599], [1.129, 7.724, 8.608], [-0.9, 3.706, 8.628], [-4.514, 4.484, 8.797], [-5.274, 8.358, 8.792], [-2.769, 7.476, 8.901], [-6.102, 3.132, 9.595], [-1.689, 1.56, 9.482], [1.135, 2.778, 9.52], [-2.5, 5.165, 9.527], [-0.879, 9.087, 9.572], [3.078, 6.741, 9.656], [0.157, 5.622, 9.756], [-3.74, 2.921, 10.792], [-4.974, 5.473, 10.856], [0.24, 0.702, 10.964], [-0.967, 3.607, 10.921], [1.018, 7.748, 10.926], [-1.787, 7.02, 10.96], [-3.114, 9.459, 10.964], [2.237, 4.669, 10.971], [-5.906, 3.587, 12.212], [3.113, 6.731, 12.214], [1.119, 2.699, 12.201], [-1.843, 1.655, 12.205], [0.136, 5.676, 12.208], [-2.826, 4.791, 12.201], [-3.923, 7.584, 12.286], [-0.862, 8.844, 12.324], [-3.724, 2.816, 13.486], [1.039, 7.673, 13.499], [0.247, 0.701, 13.516], [-3.034, 9.598, 13.543], [-1.759, 6.808, 13.516], [-0.956, 3.66, 13.486], [2.198, 4.743, 13.509], [-5.006, 5.562, 13.491], [-5.857, 3.506, 14.802], [-0.874, 8.858, 14.834], [-1.82, 1.595, 14.793], [3.091, 6.793, 14.812], [-3.912, 7.544, 14.814], [-2.877, 4.856, 14.791], [0.141, 5.625, 14.807], [1.106, 2.772, 14.795], [0.189, 0.659, 16.106], [-2.944, 9.659, 16.125], [-3.792, 2.718, 16.105], [1.104, 7.715, 16.113], [2.146, 4.694, 16.111], [-4.952, 5.644, 16.104], [-1.839, 6.744, 16.114], [-0.907, 3.707, 16.095], [-5.802, 3.535, 17.411], [-0.9, 8.82, 17.412], [-1.74, 1.636, 17.408], [3.076, 6.743, 17.416], [-3.902, 7.584, 17.412], [-2.935, 4.802, 17.4], [0.17, 5.677, 17.409], [1.041, 2.74, 17.407], [0.276, 0.603, 18.721], [-2.98, 9.646, 18.727], [-3.71, 2.675, 18.714], [1.086, 7.758, 18.72], [2.163, 4.689, 18.729], [-5.035, 5.648, 18.704], [-1.826, 6.758, 18.694], [-0.967, 3.766, 18.724]]}, "structure_relaxed_in_r2scan": {"lattice_angstrom": [[4.01, 8.019, 0.0], [-8.019, 4.01, 0.0], [1.084, 2.083, 34.872]], "species": ["Ta", "Ta", "Ta", "Ta", "Ta", "Ta", "Ta", "Ta", "Ni", "Ni", "Ni", "Ni", "Ni", "Ni", "Ni", "Ni", "Ni", "Ni", "Ni", "Ni", "Ni", "Ni", "Ni", "Ni", "As", "As", "As", "As", "As", "Ga", "Ga", "Ta", "Ga", "Ga", "Ga", "As", "As", "As", "As", "As", "Ga", "Ga", "Ga", "Ga", "Ga", "As", "As", "As", "As", "As", "Ga", "Ga", "Ga", "Ga", "Ga", "As", "As", "As", "As", "As", "Ga", "Ga", "Ga", "Ga", "Ga", "As", "As", "As", "As", "As", "Ga", "Ga", "Ga", "Ga", "Ga", "As", "As", "As", "As", "As", "Ga", "Ga", "Ga", "Ga", "Ga", "As", "As", "As", "As", "As", "Ga", "Ga", "Ga", "Ga", "Ga", "Ga", "As", "As", "As", "As", "As", "Ni", "Ni", "Ni", "Ni", "Ga", "Ni", "Ni", "Ni", "Ni", "Ni", "Ni", "Ni", "Ni", "Ni", "Ni", "Ta", "Ta", "Ta", "Ta", "Ta", "Ta", "Ta", "Ta", "Ni", "Ni", "Ni", "Ni", "Ni", "Ni", "Ni", "Ni", "Ni", "Ni", "Ni", "Ni", "Ni", "Ni", "Ni", "Ni", "Ta", "Ta", "Ta", "Ta", "Ta", "Ta", "Ta", "Ta", "Ni", "Ni", "Ni", "Ni", "Ni", "Ni", "Ni", "Ni", "Ni", "Ni", "Ni", "Ni", "Ni", "Ni", "Ni", "Ni"], "cartesian_positions_angstrom": [[-0.065, 0.597, -14.896], [1.118, 7.63, -14.91], [-2.932, 9.537, -14.892], [-1.988, 6.626, -14.888], [-4.04, 2.642, -14.92], [-1.046, 3.674, -14.912], [1.993, 4.561, -14.882], [-5.103, 5.571, -14.867], [-3.079, 4.668, -13.666], [0.063, 5.735, -13.642], [3.149, 6.444, -13.606], [-4.036, 7.502, -13.588], [-6.143, 3.603, -13.609], [-0.782, 8.577, -13.607], [0.83, 2.55, -13.575], [-2.082, 1.808, -13.519], [1.957, 4.465, -12.319], [-4.142, 2.73, -12.354], [-1.046, 3.902, -12.333], [1.326, 7.655, -12.305], [-0.265, 0.56, -12.292], [-2.711, 9.327, -12.257], [-5.293, 5.605, -12.161], [-1.959, 6.576, -12.154], [-4.519, 10.503, -11.345], [-3.994, 7.427, -11.283], [0.136, 5.763, -11.344], [0.387, 2.471, -11.237], [-0.525, 8.774, -11.269], [-3.181, 4.546, -11.285], [-6.085, 3.483, -11.136], [-2.141, 1.898, -10.834], [-5.743, 6.141, -9.67], [-1.896, 6.163, -9.61], [1.917, 6.053, -9.512], [-1.974, 3.827, -8.686], [-6.024, 3.946, -8.63], [1.925, 8.278, -8.586], [-2.011, 8.297, -8.489], [-5.955, 8.05, -8.217], [-0.043, 0.017, -7.189], [-3.962, 3.946, -7.198], [-0.055, 8.066, -7.078], [-0.086, 3.969, -7.037], [-3.852, 8.018, -6.936], [-4.007, 2.027, -5.654], [-4.006, 5.939, -5.679], [-4.009, 10.084, -5.655], [-0.001, 1.959, -5.662], [-0.007, 6.028, -5.682], [2.005, 6.015, -4.253], [-2.005, 2.005, -4.253], [-2.005, 6.015, -4.253], [-2.005, 10.024, -4.253], [-6.015, 6.015, -4.253], [2.005, 8.019, -2.835], [-2.005, 4.01, -2.835], [-2.005, 8.019, -2.835], [-6.015, 4.01, -2.835], [2.005, 4.01, -2.835], [-4.01, 8.019, -1.418], [4.01, 8.019, -1.418], [0.0, 4.01, -1.418], [0.0, 8.019, -1.418], [-4.01, 4.01, -1.418], [-4.01, 10.024, 0.0], [0.0, 2.005, 0.0], [0.0, 6.015, 0.0], [-4.01, 2.005, 0.0], [-4.01, 6.015, 0.0], [-2.005, 6.015, 1.418], [-2.005, 10.024, 1.418], [-6.015, 6.015, 1.418], [2.005, 6.015, 1.418], [-2.005, 2.005, 1.418], [-2.005, 8.019, 2.835], [-6.015, 4.01, 2.835], [2.005, 4.01, 2.835], [2.005, 8.019, 2.835], [-2.005, 4.01, 2.835], [0.0, 4.01, 4.253], [0.0, 8.019, 4.253], [-4.01, 4.01, 4.253], [-4.01, 8.019, 4.253], [0.0, 0.0, 4.253], [0.003, 5.979, 5.728], [-4.03, 2.034, 5.752], [-4.066, 6.03, 5.658], [-3.892, 10.031, 5.688], [0.023, 1.993, 5.62], [2.127, 6.018, 7.068], [-1.956, 1.932, 7.095], [-2.075, 5.825, 7.127], [-6.059, 6.11, 7.203], [-1.985, 10.213, 7.338], [0.141, 0.47, 8.583], [1.118, 7.778, 8.6], [-0.865, 3.72, 8.637], [-4.678, 4.575, 8.767], [-5.31, 8.294, 8.804], [-2.855, 7.456, 8.89], [-6.206, 3.144, 9.548], [-1.774, 1.651, 9.536], [1.155, 2.621, 9.513], [-2.603, 5.088, 9.524], [-0.962, 9.066, 9.58], [3.013, 6.606, 9.664], [-0.023, 5.757, 9.705], [-3.862, 2.827, 10.872], [-4.989, 5.422, 10.89], [0.151, 0.612, 10.96], [-0.93, 3.646, 10.924], [0.988, 7.789, 10.918], [-1.933, 6.962, 10.958], [-3.1, 9.512, 11.016], [2.06, 4.607, 10.959], [-5.975, 3.583, 12.23], [3.048, 6.676, 12.216], [1.07, 2.621, 12.217], [-1.899, 1.684, 12.208], [0.064, 5.714, 12.211], [-2.878, 4.74, 12.2], [-4.013, 7.607, 12.277], [-0.92, 8.79, 12.333], [-3.85, 2.767, 13.496], [1.066, 7.705, 13.495], [0.1, 0.629, 13.513], [-3.023, 9.607, 13.549], [-1.912, 6.757, 13.504], [-0.927, 3.683, 13.484], [2.041, 4.696, 13.498], [-4.977, 5.568, 13.489], [-5.936, 3.575, 14.807], [-0.912, 8.757, 14.823], [-1.882, 1.665, 14.793], [3.042, 6.682, 14.813], [-4.004, 7.609, 14.795], [-2.902, 4.756, 14.788], [0.059, 5.708, 14.796], [1.071, 2.667, 14.791], [0.1, 0.635, 16.104], [-2.965, 9.659, 16.126], [-3.882, 2.691, 16.1], [1.084, 7.707, 16.106], [2.053, 4.676, 16.105], [-4.969, 5.644, 16.104], [-1.937, 6.722, 16.107], [-0.927, 3.702, 16.089], [-5.886, 3.579, 17.412], [-0.913, 8.743, 17.409], [-1.832, 1.675, 17.395], [3.061, 6.667, 17.414], [-4.006, 7.643, 17.407], [-2.95, 4.731, 17.389], [0.066, 5.73, 17.396], [1.027, 2.673, 17.401], [0.161, 0.588, 18.706], [-2.96, 9.631, 18.717], [-3.819, 2.651, 18.697], [1.097, 7.751, 18.695], [2.034, 4.671, 18.712], [-5.024, 5.647, 18.693], [-1.96, 6.762, 18.676], [-0.948, 3.749, 18.696]]}}], "notes_on_the_results": {"notes": ["the search could add or remove atoms at the chemical potentials given, as if from a reservoir, and the interface energy includes what that gained; had the two crystals been their only source, with pure elements left over, the same cells would give 1.51 J/m², or less if those elements reacted in turn", "the calculated gap is 0.2 to 0.4 eV narrower than the measured one"]}, "run_times": ["structure search with the learned potential PET-MAD, 4 runs (136 to 185 atoms): 912 to 1,354 s each on 16 vCPUs (AMD EPYC).", "r²SCAN relaxation in our DFT code, 3 runs (136 to 164 atoms): 225 to 916 s each on 16 vCPUs (Intel Xeon).", "r²SCAN single point in our DFT code (159 atoms): 888 s on 60 vCPUs (Intel Xeon).", "r²SCAN single point in our DFT code (136 atoms): 318 s on 16 vCPUs (AMD EPYC).", "r²SCAN single point in our DFT code (164 atoms): 223 s on 60 vCPUs (AMD EPYC)."]}